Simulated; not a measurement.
{"subject": "Diffusion of one H adatom on Os(0001)", "series": ["Adatoms on Os(0001), in which the adatom changes", "H adatoms on metals' close-packed faces, in which the substrate's metal changes"], "substrate": "The cell has Os₆₄ and one adatom, in 10.92 × 10.92 Å at 60°, and is 22.0 Å high. It was cut from the hcp crystal (a = 2.731 Å in r²SCAN+rVV10, and r²SCAN+rVV10's c/a of 1.578), with close-packed rows along x, and its lowest 32 atoms are held. The clean slab was relaxed in each semilocal method, also from one random shake, which found nothing lower by over 0.02 eV. No other reconstruction was tried, whatever the real face does.", "method": {"r²SCAN+rVV10": "Plane-wave PAW in the DFT code, with a cutoff of 570 eV (the middle of a smooth one), 3 × 3 k-points centred on Γ, Gaussian smearing of 0.15 eV extrapolated to zero, and a dipole correction. Sites and saddles were run without spin, unless a test of each found a lower magnetic state. Each site and saddle is converged to 0.03 eV/Å on DFT's own forces, and each saddle's DFT curvature along its path is negative or nearly zero, unless a doubt says otherwise. Forces had an SCF tolerance of 1e-6 eV an atom, which is looser than the default. Each energy had the default, and the program's search for lower electronic states.", "PBEsol": "Converged in the same way at its own lattice constant (-0.1%), with a cutoff of 510 eV. Its points began at r²SCAN+rVV10's, and it had no search of its own for other sites or paths.", "RPBE": "Converged in the same way at its own lattice constant (+1.2%), with a cutoff of 510 eV. Its points began at r²SCAN+rVV10's, and it had no search of its own for other sites or paths.", "search": "The learned potential PET-MAD-S v1.6.0, corrected to this case's 15 r²SCAN+rVV10 points, proposed the structures. From 6 unlike places it found 3 sites and traced 4 paths between sites. Exchange with the surface's atoms isn't covered. Every energy here is DFT's, but which sites a saddle joins, and the stability of each point in other directions, rest on that corrected potential.", "left_out": "The energies have no zero-point or thermal part, and no spin–orbit coupling. The cell is neutral, and the surface has no defects but those named."}, "known_errors": ["Against 87 measured barriers on flat faces, mostly of metals, r²SCAN+rVV10's median error is 26% (0.08 eV), more often too high than too low, which misses our mark of 20%. Between cases that share an adatom or a substrate and differ by over 0.1 eV, it has the right order in 169 of 186 pairs, with a mean error of 47% of the mean difference. The measurements have errors too, and those of different laboratories sometimes differ severalfold. On the 67 that all three have, the median errors are 25% in r²SCAN+rVV10, 26% in PBEsol and 19% in RPBE.", "Against 26 measured adsorption energies of metal atoms, nearly all on metals, r²SCAN+rVV10's median error is 26% (0.53 eV; always guessing the measured median gives 15%), and it binds too strongly in 21. That misses our mark of 10%.", "A harder search from other starts, begun on another potential, was made for 24 random cases of this sort. It changed none of 31 barriers by over 0.03 eV, and 2 more had a value in only one of the searches. Rearranged structures are only met by chance, and it met one over 0.1 eV below the usual search's lowest in 1 of those cases. In one its lowest site was 1.6 eV (20%) higher.", "In 15 random cases on flat metals, two more layers with a finer k-mesh and more vacuum changed barriers by a mean of 0.01 eV (2% of their mean size) and at most 0.03 eV, and adsorption energies by a mean of 0.04 eV (1% or less of their mean size) and at most 0.14 eV. In 1 case the larger cell gave no barrier. In one more the two cells' lowest sites were unlike structures, 2.8 eV apart.", "In 11 random cases on flat metals, a wider cell changed barriers by a mean of 0.01 eV (3% of their mean size) and at most 0.07 eV, and adsorption energies by a mean of 0.04 eV (1% of their mean size) and at most 0.11 eV. In one more the two cells' lowest sites were unlike structures, 1.1 eV apart."], "meanings": "An adsorption energy is from the clean slab and the free atom, and is negative where the atom binds. A barrier for hopping is the highest saddle on the lowest route that was found from the adatom's lowest site to a copy of it, less that site's energy. A structure counts as rearranged, and not as a site, if an atom of the slab has left its place, or if the adatom lies over 2 Å below where it would touch the slab from above (by covalent radii).", "energies_eV": {"barrier for hopping, in the easiest direction": {"r²SCAN+rVV10": 0.119, "PBEsol": 0.12, "RPBE": 0.102}, "adsorption energy": {"r²SCAN+rVV10": -2.956, "PBEsol": -3.05, "RPBE": -2.695}}, "agreement_between_methods": ["The barrier for hopping spans 0.018 eV among these 3 methods, or 16% of their mean size.", "The adsorption energy spans 0.355 eV among these 3 methods, or 12% of their mean size.", "They agree on the sign of each energy that more than one of them gives."], "rates_per_second": {"about": "At 25, 100, 250 and 400 °C, for crossing one copy of that saddle from the site that its barrier counts from, by transition-state theory with no tunnelling or recrossing. Every method takes r²SCAN+rVV10's prefactors, which treat the adatom alone, on a held slab, as a quantum harmonic oscillator. The prefactors haven't been checked against measurements, and an error of 0.1 eV in a barrier changes a rate 49-fold at 25 °C and 5.6-fold at 400 °C.", "hopping, in the easiest direction": {"prefactor": "1.8e13, 1.7e13, 1.7e13, 1.7e13 (from vibrations of 23.0, 23.1 and 33.8 THz at the site, and 27.4 and 38.9 THz across the saddle)", "note": "The barrier is under 3 kT from 250 °C in r²SCAN+rVV10, PBEsol and RPBE. The motion is then no longer by separate hops, and the rate is only a scale.", "r²SCAN+rVV10": "1.7e11, 4.2e11, 1.2e12, 2.2e12", "PBEsol": "1.7e11, 4.1e11, 1.2e12, 2.1e12", "RPBE": "3.4e11, 7.2e11, 1.7e12, 2.9e12", "fastest_over_slowest": "2, 1.8, 1.5, 1.4"}}, "routes_in_r²SCAN+rVV10": {"barrier for hopping, in the easiest direction": "Routes of this height span the whole plane. On the corrected potential one of them has 2 moves, of 1.6 and 1.6 Å, and advances by (-2.7, 0.0) Å."}, "sites_and_saddles_in_r²SCAN+rVV10": {"lowest site": {"place": "an fcc hollow (above no atom of the second layer)", "nearest_neighbours_A": "3 Os at 1.93", "height_over_the_clean_slab's_outermost_atom_A": 1.08, "most_displaced_atom_of_the_slab": "Os, by 0.04 Å", "adatom's_Bader_charge_e": -0.27, "adatom's_Hirshfeld_moment_muB": 0.0, "change_in_the_work_function_eV": -0.03, "atoms_around_the_adatom_A": "H 0.00 0.00 0.00; Os 0.00 -1.61 -1.06; Os 1.39 0.80 -1.06; Os -1.39 0.80 -1.06; Os 2.74 -1.58 -1.09; Os -2.74 -1.58 -1.09; Os 0.00 3.17 -1.09; Os 1.36 -0.79 -3.17; Os -1.36 -0.79 -3.17; Os 0.00 1.58 -3.17"}, "saddle of the hop": {"energy_over_the_lowest_site_eV": 0.119, "place": "0.2 Å from a bridge", "nearest_neighbours_A": "2 Os at 1.84", "height_over_the_clean_slab's_outermost_atom_A": 1.22, "most_displaced_atom_of_the_slab": "Os, by 0.04 Å", "adatom's_Bader_charge_e": -0.23, "adatom's_Hirshfeld_moment_muB": 0.0, "change_in_the_work_function_eV": -0.04, "adatom's_rough_share_of_the_motion_along_the_path": 0.99, "atoms_around_the_adatom_A": "H 0.00 0.00 0.00; Os -1.38 -0.21 -1.19; Os 1.38 -0.21 -1.19; Os 0.00 2.20 -1.23; Os 0.00 -2.60 -1.23; Os 0.00 0.58 -3.31; Os -2.73 2.17 -1.23; Os 2.73 2.17 -1.23; Os -2.73 -2.57 -1.23; Os 2.73 -2.57 -1.23; Os -1.37 -1.78 -3.32; Os 1.37 -1.78 -3.32"}, "other site 1": {"energy_over_the_lowest_site_eV": 0.064, "place": "an hcp hollow (above an atom of the second layer)", "nearest_neighbours_A": "3 Os at 1.92", "height_over_the_clean_slab's_outermost_atom_A": 1.07, "most_displaced_atom_of_the_slab": "Os, by 0.04 Å", "adatom's_Bader_charge_e": -0.25, "adatom's_Hirshfeld_moment_muB": 0.0, "change_in_the_work_function_eV": -0.03, "atoms_around_the_adatom_A": "H 0.00 0.00 0.00; Os 1.40 -0.81 -1.04; Os -1.40 -0.81 -1.04; Os 0.00 1.62 -1.04; Os 0.00 0.00 -3.16; Os 0.00 -3.17 -1.07; Os 2.74 1.59 -1.07; Os -2.75 1.59 -1.07; Os 1.37 -2.36 -3.16; Os -1.37 -2.36 -3.16; Os 2.73 0.00 -3.16; Os -2.73 0.00 -3.16; Os 1.36 2.37 -3.16; Os -1.37 2.37 -3.16"}}, "clean_surface": {"work_function_eV": {"r²SCAN+rVV10": 5.48, "PBEsol": 5.47, "RPBE": 5.2}, "top_layer's_d_band_centre_from_the_Fermi_level_eV": {"r²SCAN+rVV10": {"Os": -1.7}}}, "free_atom": {"moment_muB": {"r²SCAN+rVV10": 1.0, "PBEsol": 1.0, "RPBE": 1.0}}, "run_times": ["r²SCAN+rVV10 relaxation of a bulk metal in the DFT code (2 atoms): 18 s on 8 vCPUs (AMD EPYC).", "r²SCAN+rVV10 relaxation of a clean slab (64 atoms): 483 s on 16 vCPUs (AMD EPYC).", "search for sites and paths on the learned potential PET-MAD-S v1.6.0 (65 atoms): 68 s on 8 vCPUs (AMD EPYC).", "r²SCAN+rVV10 single points that steer the search in the DFT code, 3 runs (65 atoms): 10 to 19 s each on one H100.", "search for sites and paths on the learned potential PET-MAD-S v1.6.0, corrected to the DFT points so far, 4 runs (65 atoms): 97 to 162 s each on 8 vCPUs (Intel Xeon).", "r²SCAN+rVV10 points that settle a minimum, and its search for lower states, in the DFT code, 2 runs (65 atoms): 56 to 60 s each on one H100.", "r²SCAN+rVV10 points that settle a saddle, and its search for lower states, in the DFT code (65 atoms): 59 s on one H100.", "r²SCAN+rVV10 single point of a clean slab, with the search for lower states, in the DFT code (64 atoms): 1,715 s on 16 vCPUs (Intel Xeon).", "r²SCAN+rVV10 states of a free atom in the DFT code (1 atoms): 39 s on 8 vCPUs (AMD EPYC).", "r²SCAN+rVV10 single points for the adatom's vibrations in the DFT code, 2 runs (65 atoms): 21 to 24 s each on one H100.", "PBEsol relaxation of a bulk metal in the DFT code (2 atoms): 9 s on 8 vCPUs (AMD EPYC).", "PBEsol relaxation of a clean slab, 2 runs (64 atoms): 23 to 319 s each on 16 vCPUs (AMD EPYC).", "PBEsol single point of a clean slab, with the search for lower states, in the DFT code (64 atoms): 28 s on one H100.", "PBEsol states of a free atom in the DFT code (1 atoms): 8 s on 8 vCPUs (AMD EPYC).", "PBEsol points that settle a minimum, and its search for lower states, in the DFT code, 2 runs (65 atoms): 26 to 27 s each on one H100.", "PBEsol points that settle a saddle, and its search for lower states, in the DFT code (65 atoms): 33 s on one H100.", "RPBE relaxation of a bulk metal in the DFT code (2 atoms): 9 s on 8 vCPUs (AMD EPYC).", "RPBE relaxation of a clean slab, 2 runs (64 atoms): 32 to 323 s each on 16 vCPUs (AMD EPYC).", "RPBE single point of a clean slab, with the search for lower states, in the DFT code (64 atoms): 40 s on one H100.", "RPBE states of a free atom in the DFT code (1 atoms): 10 s on 8 vCPUs (AMD EPYC).", "RPBE points that settle a minimum, and its search for lower states, in the DFT code, 2 runs (65 atoms): 27 to 30 s each on one H100.", "RPBE points that settle a saddle, and its search for lower states, in the DFT code (65 atoms): 36 s on one H100."]}